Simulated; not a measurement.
{"material": "amorphous Sn₄₄In₂₉Zn₁₇W₁₀ oxide", "nominal_atomic_percent": {"In": 10.41, "O": 64.09, "Sn": 15.8, "W": 3.59, "Zn": 6.1}, "how_its_cells_were_made": "The learned potential PET-MAD-S 1.6 cooled 6 melts of about 100 atoms (starting temperature 3400 to 4000 K) at 74 to 89 K/ps, with its pressure corrected to DFT's, to 45% of their starting temperature, and then to 300 K in a few ps. VASP, in r²SCAN+rVV10 without spin, then relaxed each glass's atoms and volume at 0 K. Springs kept the hot anions from pairing. So fast a quench leaves more disorder than a real glass has, and the composition may really crystallise or unmix.", "cell": "Number 5 of 6. One cell's values scatter about the glass's.", "atoms_in_the_cell": {"In": 10, "O": 65, "Sn": 16, "W": 4, "Zn": 6}, "structure": {"method": "A learned potential's quench, last relaxed in r²SCAN+rVV10 by our DFT code.", "cubic_cell_side_angstrom": 10.925, "positions_angstrom": {"In": [[10.35, 0.81, 9.03], [2.77, 0.48, 9.4], [3.66, 3.44, 8.55], [7.06, 9.63, 1.58], [5.67, 1.44, 0.18], [7.31, 0.57, 7.8], [2.28, 4.34, 3.6], [1.44, 2.4, 0.89], [7.56, 6.41, 1.49], [4.2, 9.48, 4.08]], "O": [[1.52, 8.1, 5.29], [8.18, 3.63, 5.25], [5.81, 3.49, 0.61], [1.02, 6.68, 2.32], [9.02, 1.97, 3.04], [7.63, 5.23, 10.58], [7.69, 4.08, 8.02], [6.09, 5.68, 2.78], [3.25, 2.73, 2.22], [8.62, 10.73, 4.35], [9.59, 6.99, 0.84], [5.23, 4.68, 9.13], [2.15, 0.47, 0.47], [3.83, 7.45, 3.73], [10.54, 1.51, 0.03], [8.73, 9.97, 9.0], [6.6, 5.53, 5.75], [1.38, 5.64, 4.9], [2.87, 9.26, 2.26], [1.1, 10.39, 8.57], [2.97, 7.53, 10.79], [0.48, 9.04, 0.21], [3.31, 9.41, 9.5], [5.4, 10.81, 7.79], [3.57, 9.76, 6.25], [6.11, 2.82, 3.51], [6.54, 1.37, 5.66], [0.51, 2.54, 8.2], [10.27, 8.07, 9.04], [5.87, 8.3, 5.26], [1.95, 7.89, 7.74], [5.41, 10.18, 0.06], [9.8, 5.72, 4.35], [4.42, 4.54, 4.39], [9.19, 7.92, 5.35], [2.19, 4.74, 7.68], [0.89, 0.89, 2.79], [6.19, 10.21, 3.48], [7.09, 2.12, 9.65], [0.97, 0.35, 5.59], [1.04, 6.17, 9.7], [7.37, 8.17, 0.09], [8.91, 4.71, 2.09], [3.31, 5.25, 1.93], [4.92, 2.91, 6.86], [4.08, 0.59, 4.41], [9.09, 10.16, 1.11], [9.09, 1.44, 7.55], [2.46, 2.79, 4.97], [8.47, 6.96, 7.55], [4.21, 1.83, 9.77], [10.59, 2.97, 5.36], [10.52, 9.38, 6.76], [2.03, 3.5, 10.03], [7.08, 0.89, 1.59], [4.21, 6.72, 6.41], [7.67, 8.04, 2.89], [10.38, 4.82, 7.76], [2.83, 1.45, 7.42], [7.69, 9.57, 6.75], [5.01, 7.64, 1.05], [10.48, 4.25, 10.55], [0.53, 3.83, 2.36], [5.46, 7.92, 8.95], [0.02, 9.23, 3.25]], "Sn": [[10.61, 5.39, 1.29], [3.07, 7.22, 1.88], [6.16, 3.57, 5.44], [1.2, 2.22, 6.34], [9.32, 8.7, 10.72], [7.65, 9.01, 4.63], [4.5, 0.93, 6.34], [1.42, 8.21, 9.6], [1.58, 9.64, 6.62], [5.26, 6.41, 4.62], [2.31, 6.39, 6.44], [0.05, 7.37, 4.12], [4.95, 4.05, 2.29], [7.22, 1.14, 3.68], [9.59, 3.75, 3.77], [1.14, 10.12, 1.74]], "W": [[0.62, 4.53, 9.07], [4.72, 8.57, 10.41], [9.1, 8.62, 7.51], [6.83, 4.02, 9.57]], "Zn": [[8.49, 5.95, 5.82], [9.09, 1.22, 1.21], [9.26, 3.28, 6.94], [4.98, 8.53, 7.12], [2.61, 1.42, 3.57], [10.5, 0.11, 4.17]]}}, "density": {"method": "The volume that VASP's r²SCAN+rVV10 gave after the learned potential's quench.", "known_error": "It was 4% from the measured density (root mean square) in 45 oxide glasses and dense films.", "g_per_cm3": 6.64}, "thermal_conductivity": {"method": "Calculated by the harmonic theory of Allen and Feldman, in r²SCAN+rVV10 without spin, by our plane-wave PAW DFT code. That relaxed the cell's atoms again at its volume, to 0.003 eV/Å, and found its force constants by perturbation theory, at 500 eV and Γ. They were interpolated to 4×4×4 wavevectors, with the long-ranged forces of the Born charges. A mode's diffusivity sums its couplings to the others by the heat flux, and we gave that sum's delta function a Gaussian's standard deviation of 1 meV, which is four spacings of the lower half of the modes. The modes have Bose–Einstein statistics, and the structure is frozen at every temperature. Anharmonicity, the long free paths of sound waves, any electrons' heat and a film's interfaces are left out.", "known_error": "It usually reads low, and it failed its check on films. For about 55 bulk oxide glasses at room temperature, it gave a median 0.8 of the measured value, and 0.65 to 1.1 for eight in ten. About a quarter of those were measured as diffusivities, which we multiplied by our own heat capacities. For 19 oxide and nitride films the median was 0.8 too, but that range was 0.5 to 1.6, and it predicted the changes between one laboratory's films no better than assuming none. In–Zn and In–Ga–Zn oxides read 0.45 to 0.75, and no oxide of Hf or Zr could be checked. Other temperatures are nearly unchecked, and the cold values can be much lower still, as Si₃N₄'s was at 100 K.", "at_300_k_w_per_m_k": 0.757, "along_x_y_and_z_at_300_k_w_per_m_k": [0.712, 0.808, 0.75], "by_temperature_w_per_m_k": {"100 K": 0.43, "150 K": 0.562, "200 K": 0.652, "250 K": 0.713, "300 K": 0.757, "400 K": 0.809, "500 K": 0.838, "600 K": 0.856}}, "dielectric_response": {"method": "Perturbation theory in r²SCAN+rVV10 by our DFT code, on a shifted 2×2×2 mesh, with the ions' part from the harmonic modes at Γ. One soft mode can dominate that part in a cell.", "known_error": "These weren't themselves checked against measurements. In 356 oxide cells both constants were a median 2% above those of a method in VASP, whose static constant erred by about 25% against measured oxides. That one was 1.6 to 1.8 times too high for five of nine films with much La or Zr, and only 0.4 to 0.6 of the four highest measured constants, those of Nb₂O₅, SrTa₂O₆, LaLuO₃ and a bismuth borate.", "electronic_dielectric_constant": 4.29, "static_dielectric_constant": 16.0, "mean_born_charges_e": {"In": 3.35, "O": -2.07, "Sn": 4.13, "W": 5.32, "Zn": 2.33}}, "run_times": ["r²SCAN+rVV10 relaxation, perturbation theory with a field and Allen–Feldman sums in our DFT code (101 atoms): 682 s on 16 vCPUs (AMD EPYC)."]}